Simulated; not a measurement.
{"material": "amorphous SiO₂/largely crystalline HfO₂ with an oxide layer of 75% Ti and 25% Yb", "family": "dipole layers between amorphous silica and largely crystalline hafnia", "design": {"dopant": "Ti", "codopant": "Yb", "share": 25}, "added_cations_1e14_per_cm2": {"Ti": 5.44, "Yb": 1.81}, "method": "Learned potentials made this structure. NEP89 quenched the two films, and PET-MAD relaxed them, and then, with every mass set to 25 u, melted the middle of the stack at 5000 K, held it at 3200 K for 4.5 ps, cooled it to 1400 K in 9 ps and then to 100 K, and relaxed it. r²SCAN in VASP at 420 eV (PAW, Γ point, dipole correction) then relaxed it for up to 12 steps, towards 0.12 eV/Å. Atoms tagged 0 stayed where the potentials put them, and those tagged 2 moved as one body. A threshold shift is the vacuum step of a blank, which is the same stack with a layer of HfO₂, less this stack's. The learned potential is poor for open 4f shells, so it melted Lu in place of Yb, and only the DFT relaxation tells the two apart. There Yb is trivalent, with its 4f electrons held in the core, so their levels are left out of the gap. Our DFT code has no PAW file of Eu, Gd or Yb with 4f in the core, so VASP calculated these cells. The undoped ones are our DFT code's.", "check_against_measurements": "This method missed its check: for six elements, differences between mean shifts were 0.32 V off, where 0.25 was allowed and predicting no change gives 0.44. That supports a large change's direction, and not its size. The other quantities are unchecked. Measured with Ti alone, in other stacks: about +0.25 V for 1 nm of its oxide (Maeng et al., Applied Physics Letters 96, 082905, 2010). No measured shift was compared for Yb.", "limits": "There is no silicon channel, gate metal or fixed charge, and the layer was put at the interface by hand. The potentials have no explicit long-range electrostatics. PET-MAD's energies favour large dipoles more than r²SCAN's do, so it probably exaggerates differences between layers. The slab's free faces can set its gap. The melt's height is fixed by an assumed volume for each oxide, which the added thickness mostly repeats.", "note": "This is one small glass. Its step scatters from glass to glass by 0.6 to 1.2 V, depending on the layer, so only the mean of many is a prediction. A state's shares are of its weight inside VASP's PAW spheres, and another division would give other shares.", "zero_of_the_shifts": "The blank only adds HfO₂ to HfO₂, which should shift nothing, yet its vacuum step lies 0.26 ± 0.05 V from that of the stack with no layer, for an unknown cause. So the zero of these shifts is unsure by about that much, and those from the blank were mostly more negative than the measured ones. This layer's mean shift is negative from the blank and positive from the stack with no layer, so the calculation doesn't show which way it moves a threshold.", "threshold_shift_of_all_cells_V": {"mean": -0.087, "standard_error": 0.07, "cells": 126, "mean_from_the_stack_with_no_layer": 0.182}, "r2SCAN": {"vacuum_step_hafnia_less_silica_eV": -1.93, "slab_gap_eV": 2.827, "highest_filled_state_shares": {"Si": 0.0, "O": 0.92, "Hf": 0.08, "Ti": 0.0, "Yb": 0.0}, "lowest_empty_state_shares": {"Si": 0.0, "O": 0.07, "Hf": 0.03, "Ti": 0.9, "Yb": 0.0}, "threshold_shift_V": 0.77, "largest_force_left_eV_per_angstrom": 0.118, "dopants": {"Ti": {"effective_coordination_number": 4.76, "oxygen_bond_angstrom": 1.909, "share_of_its_oxygens_on_Si": 0.14, "share_of_its_oxygens_on_Hf": 0.62}, "Yb": {"effective_coordination_number": 4.98, "oxygen_bond_angstrom": 2.152, "share_of_its_oxygens_on_Si": 0.27, "share_of_its_oxygens_on_Hf": 0.55}}, "Si_O_Si_bridges": 42, "oxygens_on_one_Si": 12, "O_O_bonds": 0}, "structure_from_the_learned_potentials": {"cell_angstrom": [10.5, 10.5, 29.0], "elements": "Si Si O O Si O Si O Si Si O O O O O O Si O O Si O O Si O O O O O Si O O O O Si O O Si Si O O Si O Si Si O O Si Si O O O O O O Si O O O O O O O Si O O Si O Si Si O O Si O O O O O O Hf O Hf O O O Hf O O O O O O O Hf O O Hf O O O Hf O Hf Hf Hf Hf O Hf O Hf Hf O Hf O O O O O Hf O O Hf Hf O O Hf Hf O O O O O O O O O Hf Hf O O O Hf O Hf Hf O O Ti O O Ti Ti Ti O O O Yb O O O O O Ti O Ti Yb O O", "tags": "01010000111000011101111001001111111001100001110001010110001110011110111022211112211121111122122211112122122121122121211221212111121112221121111211111111111111111111111", "positions_angstrom": [[4.026, 0.804, 5.998], [7.239, 5.296, 13.575], [7.85, 9.579, 5.152], [8.095, 5.889, 9.801], [6.425, 9.243, 5.91], [7.815, 1.216, 8.366], [9.622, 6.257, 5.827], [5.628, 2.714, 8.646], [4.773, 7.93, 10.837], [1.809, 3.29, 10.043], [5.571, 5.124, 9.597], [0.784, 2.546, 5.307], [5.471, 4.987, 5.358], [0.204, 5.222, 5.127], [9.85, 6.064, 7.446], [5.955, 7.602, 9.739], [7.021, 2.107, 9.445], [1.724, 9.948, 9.347], [6.724, 6.075, 7.419], [6.632, 6.239, 9.082], [0.487, 4.164, 9.561], [3.311, 3.942, 9.922], [0.211, 3.347, 12.591], [9.876, 7.841, 5.48], [8.093, 5.905, 5.318], [5.015, 7.256, 12.282], [2.8, 4.302, 5.246], [1.184, 4.244, 7.32], [8.261, 4.594, 10.841], [1.957, 10.296, 11.906], [1.335, 6.453, 9.022], [2.056, 1.951, 9.178], [3.06, 1.397, 18.087], [4.625, 4.001, 8.958], [7.851, 3.407, 9.847], [3.598, 0.368, 7.532], [8.024, 10.09, 8.276], [1.835, 7.028, 10.458], [6.261, 8.501, 17.586], [4.524, 2.376, 5.842], [1.084, 0.961, 5.61], [5.212, 10.276, 5.526], [9.383, 9.387, 5.722], [8.35, 10.345, 10.996], [9.54, 4.077, 11.71], [5.976, 4.344, 14.116], [1.238, 4.073, 5.708], [2.177, 0.593, 8.32], [4.113, 4.438, 7.499], [3.978, 1.014, 12.988], [6.049, 7.687, 5.511], [0.767, 8.2, 10.876], [2.629, 0.649, 5.13], [8.173, 9.397, 9.69], [3.487, 10.105, 12.372], [6.734, 9.429, 7.512], [9.28, 9.691, 7.327], [1.032, 0.646, 7.198], [7.244, 1.102, 10.756], [1.447, 2.974, 11.594], [7.955, 9.572, 12.302], [10.432, 10.447, 5.029], [4.257, 4.004, 5.942], [6.07, 3.209, 19.058], [7.228, 4.981, 12.012], [0.908, 9.804, 10.754], [6.12, 3.662, 16.549], [0.467, 5.274, 8.34], [2.145, 8.842, 14.756], [4.532, 9.532, 11.27], [10.007, 0.139, 10.921], [6.55, 6.152, 5.825], [5.451, 9.839, 23.159], [7.916, 8.42, 21.816], [2.901, 9.962, 23.272], [8.91, 6.465, 20.05], [5.865, 9.203, 15.079], [0.158, 1.224, 21.287], [2.087, 3.121, 17.818], [10.424, 9.99, 23.315], [9.752, 1.416, 22.962], [3.817, 5.994, 14.519], [0.173, 8.316, 21.269], [5.948, 1.39, 15.052], [9.519, 4.753, 22.83], [3.634, 6.722, 18.869], [8.902, 2.729, 19.087], [8.238, 4.894, 17.795], [5.988, 0.963, 17.637], [0.219, 4.696, 21.248], [3.012, 6.62, 23.2], [7.94, 4.568, 21.646], [4.841, 1.474, 19.245], [0.516, 3.079, 23.109], [8.385, 6.445, 23.29], [6.672, 10.024, 21.589], [3.727, 0.265, 15.942], [2.767, 8.236, 16.152], [5.317, 5.102, 21.151], [5.255, 7.458, 14.246], [5.48, 1.364, 21.354], [1.921, 6.588, 17.568], [4.156, 8.302, 22.711], [1.845, 3.075, 21.583], [10.196, 1.014, 19.26], [2.668, 8.329, 21.296], [1.557, 10.026, 21.666], [3.442, 9.061, 13.703], [4.207, 1.116, 22.963], [2.093, 10.048, 17.45], [0.386, 0.768, 17.418], [9.578, 8.095, 22.867], [0.325, 6.505, 23.171], [6.247, 6.367, 19.049], [2.746, 4.867, 21.356], [5.474, 8.034, 21.115], [5.733, 1.806, 23.971], [4.667, 4.816, 19.222], [0.902, 8.334, 17.798], [8.603, 3.025, 23.671], [6.882, 6.394, 21.773], [10.382, 1.141, 15.354], [7.991, 0.935, 22.241], [3.629, 3.195, 19.685], [4.275, 5.003, 22.865], [5.042, 8.191, 19.152], [5.82, 6.3, 16.126], [3.692, 3.214, 15.14], [0.965, 6.487, 19.532], [3.432, 3.08, 23.034], [0.982, 2.914, 19.507], [8.765, 7.482, 17.555], [10.426, 2.087, 13.57], [5.504, 6.832, 23.147], [2.686, 1.211, 21.442], [1.639, 6.53, 21.602], [9.858, 4.789, 19.379], [1.37, 10.215, 19.568], [5.964, 4.358, 23.651], [8.603, 2.596, 16.236], [1.947, 6.02, 13.724], [5.729, 10.099, 19.839], [9.877, 8.083, 19.187], [6.793, 2.873, 22.732], [8.946, 10.414, 15.306], [3.472, 4.663, 17.404], [4.81, 4.63, 15.688], [1.228, 7.845, 13.914], [3.352, 7.535, 10.171], [5.335, 10.058, 16.719], [7.142, 6.764, 17.459], [7.273, 2.929, 14.854], [3.985, 9.548, 18.112], [8.402, 4.606, 14.494], [0.587, 4.845, 17.79], [7.383, 10.426, 14.041], [7.107, 6.85, 13.899], [1.002, 2.847, 16.145], [1.304, 5.951, 15.74], [9.062, 9.91, 19.466], [7.781, 2.009, 13.526], [7.568, 3.208, 17.813], [1.38, 10.196, 15.27], [4.201, 1.544, 14.719], [10.234, 4.502, 15.743], [0.653, 4.487, 13.701], [1.901, 6.029, 11.725]]}, "structure_after_r2SCAN": {"cell_angstrom": [10.5, 10.5, 29.0], "elements": "Si Si O O Si O Si O Si Si O O O O O O Si O O Si O O Si O O O O O Si O O O O Si O O Si Si O O Si O Si Si O O Si Si O O O O O O Si O O O O O O O Si O O Si O Si Si O O Si O O O O O O Hf O Hf O O O Hf O O O O O O O Hf O O Hf O O O Hf O Hf Hf Hf Hf O Hf O Hf Hf O Hf O O O O O Hf O O Hf Hf O O Hf Hf O O O O O O O O O Hf Hf O O O Hf O Hf Hf O O Ti O O Ti Ti Ti O O O Yb O O O O O Ti O Ti Yb O O", "tags": "01010000111000011101111001001111111001100001110001010110001110011110111022211112211121111122122211112122122121122121211221212111121112221121111211111111111111111111111", "positions_angstrom": [[4.026, 0.804, 5.998], [7.143, 5.542, 13.531], [7.85, 9.579, 5.152], [8.072, 5.939, 9.755], [6.425, 9.243, 5.91], [7.815, 1.216, 8.366], [9.622, 6.257, 5.827], [5.628, 2.714, 8.646], [4.733, 7.993, 10.814], [1.793, 3.29, 10.051], [5.547, 5.146, 9.591], [0.784, 2.546, 5.307], [5.471, 4.987, 5.358], [0.204, 5.222, 5.127], [9.85, 6.064, 7.446], [5.923, 7.627, 9.742], [7.017, 2.126, 9.438], [1.737, 9.922, 9.316], [6.724, 6.075, 7.419], [6.597, 6.271, 9.064], [0.481, 4.169, 9.558], [3.308, 3.917, 9.931], [0.152, 3.484, 12.563], [9.876, 7.841, 5.48], [8.093, 5.905, 5.318], [4.921, 7.373, 12.294], [2.8, 4.302, 5.246], [1.184, 4.244, 7.32], [8.204, 4.682, 10.824], [1.928, 10.396, 11.843], [1.33, 6.461, 9.011], [2.025, 1.928, 9.218], [2.811, 1.613, 18.066], [4.62, 4.0, 8.959], [7.803, 3.444, 9.885], [3.598, 0.368, 7.532], [8.024, 10.09, 8.276], [1.812, 7.077, 10.426], [6.052, 8.784, 17.591], [4.524, 2.376, 5.842], [1.084, 0.961, 5.61], [5.212, 10.276, 5.526], [9.383, 9.387, 5.722], [8.365, 10.391, 10.983], [9.501, 4.213, 11.678], [5.858, 4.626, 14.082], [1.238, 4.073, 5.708], [2.177, 0.593, 8.32], [4.113, 4.438, 7.499], [4.001, 1.13, 12.876], [6.049, 7.687, 5.511], [0.737, 8.24, 10.852], [2.629, 0.649, 5.13], [8.149, 9.411, 9.707], [3.457, 10.218, 12.304], [6.734, 9.429, 7.512], [9.28, 9.691, 7.327], [1.032, 0.646, 7.198], [7.236, 1.127, 10.755], [1.396, 3.032, 11.611], [8.027, 9.709, 12.358], [10.432, 10.447, 5.029], [4.257, 4.004, 5.942], [5.809, 3.499, 19.017], [7.194, 5.167, 11.985], [0.891, 9.84, 10.705], [5.944, 3.881, 16.487], [0.467, 5.274, 8.34], [1.973, 9.046, 14.654], [4.504, 9.609, 11.223], [10.009, 0.195, 10.848], [6.55, 6.152, 5.825], [5.041, 10.128, 23.092], [7.507, 8.709, 21.749], [2.491, 10.251, 23.205], [8.643, 6.818, 19.947], [5.711, 9.433, 15.031], [-0.25, 1.503, 21.225], [1.878, 3.378, 17.819], [10.014, 10.279, 23.248], [9.343, 1.705, 22.895], [3.676, 6.231, 14.514], [-0.221, 8.6, 21.219], [5.777, 1.606, 15.06], [9.11, 5.042, 22.762], [3.365, 6.96, 18.738], [8.664, 3.021, 19.044], [7.97, 5.199, 17.801], [5.738, 1.241, 17.624], [-0.186, 4.98, 21.179], [2.602, 6.909, 23.132], [7.531, 4.857, 21.578], [4.573, 1.785, 19.185], [0.106, 3.368, 23.041], [7.976, 6.734, 23.223], [6.262, 10.313, 21.522], [3.518, 0.522, 15.858], [2.537, 8.458, 16.081], [4.916, 5.385, 21.091], [5.148, 7.664, 14.242], [5.07, 1.652, 21.286], [1.671, 6.868, 17.477], [3.746, 8.591, 22.643], [1.436, 3.364, 21.516], [9.92, 1.3, 19.176], [2.258, 8.618, 21.229], [1.147, 10.314, 21.598], [3.344, 9.232, 13.677], [3.798, 1.405, 22.896], [1.871, 10.291, 17.338], [0.154, 0.98, 17.357], [9.168, 8.384, 22.8], [-0.084, 6.794, 23.104], [5.972, 6.661, 19.08], [2.336, 5.156, 21.288], [5.057, 8.335, 21.058], [5.323, 2.095, 23.903], [4.441, 5.096, 19.123], [0.691, 8.611, 17.722], [8.193, 3.314, 23.604], [6.472, 6.683, 21.705], [10.187, 1.332, 15.336], [7.581, 1.224, 22.174], [3.352, 3.513, 19.581], [3.865, 5.292, 22.797], [4.75, 8.453, 19.073], [5.66, 6.547, 16.134], [3.563, 3.457, 14.966], [0.651, 6.78, 19.448], [3.022, 3.369, 22.966], [0.732, 3.145, 19.469], [8.572, 7.785, 17.476], [10.273, 2.274, 13.573], [5.094, 7.121, 23.079], [2.276, 1.5, 21.374], [1.229, 6.818, 21.534], [9.588, 5.165, 19.282], [1.002, 10.44, 19.534], [5.554, 4.647, 23.583], [8.437, 2.876, 16.223], [1.831, 6.208, 13.678], [5.359, 10.383, 19.769], [9.642, 8.442, 19.105], [6.383, 3.162, 22.664], [8.688, 10.695, 15.288], [3.318, 4.847, 17.289], [4.587, 4.858, 15.628], [1.109, 8.033, 13.776], [3.322, 7.59, 10.14], [5.149, 10.326, 16.653], [6.948, 7.042, 17.469], [7.106, 3.197, 14.83], [3.725, 9.742, 17.969], [8.286, 4.835, 14.46], [0.4, 5.086, 17.732], [7.193, 10.679, 13.936], [6.996, 7.088, 13.894], [0.869, 3.029, 16.123], [1.119, 6.188, 15.66], [8.755, 10.225, 19.361], [7.578, 2.258, 13.479], [7.338, 3.475, 17.774], [1.169, 10.388, 15.17], [4.056, 1.754, 14.606], [10.121, 4.673, 15.65], [0.596, 4.641, 13.658], [1.882, 6.093, 11.707]]}, "run_times": ["melt and quench of 2 cells with the learned potential PET-MAD, 64 runs (167 atoms): 2,597 to 5,814 s each on 4 vCPUs (AMD EPYC, Intel Xeon).", "r²SCAN relaxation in VASP, 128 runs (167 atoms): 1,083 to 16,173 s each on 16 vCPUs (AMD EPYC, Intel Xeon).", "HSE06 single point in VASP, 4 runs (167 atoms): 1,856 to 2,210 s each on 16 vCPUs (AMD EPYC, Intel Xeon)."]}